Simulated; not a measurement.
{"formula": "K3LiPa2S6", "space_group": "C2/m", "property": "electric field gradients and quadrupole couplings", "method": {"name": "r²SCAN+rVV10", "program": "dft", "known_error": "In our tests on 74 crystals, none a known magnet or with a U, 83 quadrupole couplings lay typically 10% from the measured ones, but small ones can be far off, and in four salts with nearly degenerate d orbitals Fe's Mössbauer splittings were mostly 1.6 to 3 times too large."}, "notes": ["The gradients are for atoms at rest. Vzz is the tensor's principal value of largest size. A coupling is the size of eQVzz/h, for the isotope's tabulated quadrupole moment Q (Stone, IAEA, INDC(NDS)-0833, 2021). A site's number counts its element's sites in the structure's order.", "Spin–orbit coupling is left out, which can move the gradients at and beside Pa. In our tests it moved some heavy elements' by next to nothing, and Bi's in Bi₂Se₃ by over half.", "The gradients are those of the magnetic state, whose order, uneven filling of the orbitals or slight distortion can give a site a gradient or an asymmetry that the structure's symmetry forbids. Where it makes a site's atoms differ, the largest is given. An NQR line leaves out the hyperfine field of that order, which would split it.", "The remaining notes are on the crystal's structure and ground state.", "Few compounds of Pa have been made, so a missing competing phase is likelier than usual.", "A partly filled 5f shell has several states in r²SCAN, and a calculation can end in one that is up to 0.1 eV per atom above the lowest, with another gap and another ranking of the magnetic orders.", "r²SCAN puts the filled 5f levels of protactinium too high and the empty ones too low, so the real gap may be much wider than r²SCAN's.", "With spin–orbit coupling a gap in r²SCAN+rVV10 is usually too narrow, so it needn't be nearer the real one than the gap without.", "r²SCAN+rVV10 can choose the wrong magnetic order, or give one to a crystal that really has none."], "caution": "Some of these results are doubtful; see the notes after them.", "structure": {"cell": {"a": 7.065, "b": 12.243, "c": 7.601, "beta": 107.89}, "sites": [["K", "2a", 0, 0, 0], ["K", "4g", 0, 0.3402, 0], ["Li", "2d", 0, 0.5, 0.5], ["Pa", "4h", 0, 0.1672, 0.5], ["S", "4i", 0.2235, 0, 0.7026], ["S", "8j", 0.2417, 0.3269, 0.7064]], "relaxed_in": "r²SCAN+rVV10", "starting_structure": "a calculated one from the Alexandria database"}, "values": {"sites": {"K1": {"Vzz_1e21_V_per_m2": -2.02, "asymmetry": 0.04, "isotope": "39K", "quadrupole_coupling_size_MHz": 2.95, "highest_NQR_line_MHz": 1.47}, "K2": {"Vzz_1e21_V_per_m2": -1.87, "asymmetry": 0.04, "isotope": "39K", "quadrupole_coupling_size_MHz": 2.73, "highest_NQR_line_MHz": 1.36}, "Li": {"Vzz_1e21_V_per_m2": 0.031, "asymmetry": 0.27, "Vzz_axis": "at 64° to its shortest bond (to S)", "isotope": "7Li", "quadrupole_coupling_size_MHz": 0.03, "highest_NQR_line_MHz": 0.015}, "Pa": {"Vzz_1e21_V_per_m2": null}, "S1": {"Vzz_1e21_V_per_m2": 0.74, "asymmetry": 0.93, "isotope": "33S", "quadrupole_coupling_size_MHz": 1.24, "highest_NQR_line_MHz": 0.706}, "S2": {"Vzz_1e21_V_per_m2": 0.8, "asymmetry": 1.0, "isotope": "33S", "quadrupole_coupling_size_MHz": 1.34, "highest_NQR_line_MHz": 0.773}}}, "ground_state": {"method": "r²SCAN+rVV10", "program": "dft", "energy_above_hull_meV_per_atom": 8, "magnetic_order": "antiferromagnetic"}, "notes_on_the_results": {"notes": ["In 10²¹ V/m², Vzz comes out as +10.5 (asymmetry 0.10) at Pa. That isn't given as a value, since the f shell may be partly filled, and this calculation can't be relied on for which of its orbitals are filled.", "Where the asymmetry is near 1, Vzz's sign and axis say little.", "The remaining notes are on the crystal's structure and ground state.", "The ground state's moments on protactinium are the spins alone, without the orbital moments that spin–orbit coupling brings. The real moments on protactinium, and their order, may be quite different, or they may vanish."]}, "run_times": {"this_property": ["r²SCAN+rVV10 single point with electric field gradients (12 atoms, 135 k-points, spin-polarised): 38 s on 16 vCPUs (AMD EPYC)."]}}